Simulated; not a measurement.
{"formula": "GaAs", "space_group": "F-43m", "property": "point defect", "of": {"defect": "Li on Ga's site"}, "method": {"name": "HSE06 supercell at one k-point, with the atoms relaxed from where r²SCAN left them after a search in PBEsol, and corrected for its size, with r²SCAN's changes of energy in a larger supercell of 128 atoms", "program": "VASP 6.6.1, with our DFT code for the band gap and the permittivities, our DFT code for the step to the valence-band top, and pydefect 0.10.1 for the correction", "known_error": "This sort of defect wasn't checked systematically, but donors' levels deeper than 0.1 eV were 0.3 eV from measured ones on average, and anion vacancies' 0.5 eV; those tests had no larger supercell and no relaxation in the hybrid. This method failed a later check on impurities of many sorts, though it would have passed without the cases in Ge. It missed 11 of 52 measured levels, and we allowed at most a fifth. With each missed one put at a band edge, it was off by 17% of the gap on average, and a guess of mid-gap by 24%. That leaves out 54 more, which it hadn't settled or hadn't been run for. Of the 33 in hosts other than Ge it missed 2, and was off by 9%, against that guess's 24%. Any check of this hybrid's levels against measurement, here or in the notes, used r²SCAN's step from the supercell's highest filled level to the valence-band top. None was repeated with the hybrid's own step, which is used here. That step is calculated in our DFT code, and is taken to be the same in VASP."}, "notes": ["Charges from 0 to −2 were calculated, in a supercell of 54 atoms whose images lie 12.0 Å apart. There, at one mean-value k-point, away from Γ, VASP relaxed eight defect structures with PBEsol, and then, with r²SCAN, the best at each charge that the defect held. A relaxation stops, often at its first step in the second functional, once it is predicted to gain under 4 meV more in the first or 8 meV in the second, and that gain is counted. One that runs out of steps may have up to 50 meV left. The size correction (after Kumagai and Oba) uses a static permittivity of 13.6.", "Only the nearest neighbours are listed, so longer bonds may be left out."], "caution": "Some of these results are doubtful; see the notes after them.", "values": {"host_band_gap_eV": 1.35, "stable_charges": [0, -1, -2], "further_charges_may_be_stable": true, "transition_levels": [{"charges": "0/-1", "above_valence_band_eV": null, "below_conduction_band_eV": null}, {"charges": "-1/-2", "above_valence_band_eV": null, "below_conduction_band_eV": null}]}, "structure": {"cell": {"a": 5.666}, "sites": [["Ga", "4a", 0, 0, 0], ["As", "4c", 0.25, 0.25, 0.25]], "relaxed_in": "r²SCAN", "starting_structure": "a measured one from the Crystallography Open Database"}, "ground_state": {"method": "r²SCAN", "program": "our DFT code", "energy_above_hull_meV_per_atom": 0, "magnetic_order": "none"}, "notes_on_the_results": {"notes": ["VASP then relaxed the perfect cell and two of the defect's structures in HSE06, on the same lattice. The perfect cell's atoms hardly moved. The valence-band top is the perfect cell's highest level, moved by HSE06's own step from its k-point to the true top, and the gap of 1.4 eV is HSE06's by our DFT code. The step from the perfect cell's highest filled level to the valence-band top is 0.21 eV, by two HSE06 runs in our DFT code on r²SCAN's structures: the perfect supercell at its one k-point, and the crystal's own cell on a k-mesh. Having only one k-point shifts that level, usually downwards through the exact exchange, and counting the step from it cancels that error.", "A carrier is widely spread in the hybrid. In so small a cell its exchange with itself and the size correction then make its level too deep, so that isn't settled. In our tests such acceptors came out 0.15 to 0.35 eV deeper than measured.", "With r²SCAN, VASP also relaxed the states that are stable or nearly so in a larger supercell, of 128 atoms whose images lie 16.0 Å apart, and corrected them likewise. That changed their energies by −0.02 eV at −2. HSE06 wasn't run in that cell, and its energies at those charges are given the same changes.", "As the Fermi level rises through the gap, the defect's charge goes from 0 to −1, then −2. (0/−1) isn't settled: at a charge of 0, a further hole may well be held like the one before it, but this method can't show by how much. (−1/−2) isn't settled, and came out 0.40 eV above the valence-band top and 0.95 eV below the conduction-band bottom. It isn't known whether the defect can turn positive.", "Counting from the valence-band top, the study from r²SCAN's energies, in the same gap, has (0/−1) shallow, about 0.031 eV from the valence-band top by a hydrogen-like model; (−1/−2) shallow, about 0.12 eV from the valence-band top by a hydrogen-like model.", "At a charge of −2, it has 4 As at 2.37 to 2.41 Å, where Ga had 4 As at 2.45 Å. At a charge of −1, with one unpaired electron and 39% of the atoms' spin on three As, it has 4 As at 2.40 Å, where Ga had 4 As at 2.45 Å.", "The defect's own relaxation in HSE06 gained 0.03 eV at −1 and 0.00 eV at −2. At a charge of −1 a carrier has a wide orbital, which in so small a cell gains up to 0.11 eV too much by exchange with itself, so it may be bound that much less.", "The following capture's numbers are only for information, and aren't settled, since its level isn't. At a charge of −1 the defect can capture an electron from the conduction-band bottom, which frees 0.95 eV. The atoms then move, by 1.1 amu^½ Å in mass-weighted distance, and give 0.09 eV to phonons, so the emission peaks at 0.86 eV. Of that relaxation, 0.03 eV is the correction for the cell's size, mostly for the ions' polarisation beyond it. The motion and its forces are only those within the cell. They relax too little within the cell for the phonons' energy to be told from noise, but by a classical estimate the band is 0.16 eV wide at half its height at 300 K. As it came, that energy is 29 meV, for a Huang–Rhys factor of 2.9, which is only for information. The two states' parabolas cross 2.2 eV up, which is the classical barrier to capture without light. Any error in HSE06's gap passes into these energies.", "The functionals r²SCAN, HSE06 and DD-RSH-CAM agree that this defect can turn negative (an acceptor level), and that it is stable at a charge of 0, −1 and −2. A level counts here however deep it is, and needn't dope the crystal. Further charges may be stable in each. No level has a value in two of them. These results aren't independent: each hybrid starts from r²SCAN's structures and spins and tries no other charge, and r²SCAN takes HSE06's band edges. In this comparison HSE06's valence-band top rests on its own step from the supercell's k-point, and DD-RSH-CAM's on r²SCAN's, which can by itself part their levels.", "The remaining notes are on the crystal's structure and ground state.", "At its size, the gap in r²SCAN is typically 20 to 40% too narrow, by our tests, and can be under half the real one."]}, "run_times": {"this_property": ["Our DFT code, r²SCAN single point (2 atoms, 6×6×6 k-mesh): 3 s on 4 vCPUs (AMD EPYC).", "Our DFT code, HSE06 single point with band energies (2 atoms, 7×7×7 k-mesh, bands at 1 k-point): 8 s on 16 vCPUs (AMD EPYC).", "Our DFT code, r²SCAN single point with band energies (2 atoms, 7×7×7 k-mesh, bands at 4 k-points): 4 s on 4 vCPUs (AMD EPYC).", "Our DFT code, r²SCAN DFPT Γ-point phonons, permittivity and Born charges with their ground state (2 atoms, 8×8×8 k-mesh, further k-points of its own for the field's response): 16 s on 4 vCPUs (Intel Xeon).", "pydefect, finite-size charge corrections, 11 runs: 2 to 3 s each on 4 vCPUs, summing to 24 s.", "Our DFT code, HSE06 single point of the perfect supercell for the step to the valence-band top (54 atoms, 1 k-point): 38 s on 16 vCPUs (Intel Xeon).", "Our DFT code, HSE06 single point with band edges for the step to the valence-band top (2 atoms, 576 k-points): 17 s on 16 vCPUs (Intel Xeon).", "Its runs, timed or not, include those on the perfect crystal, and the semilocal search for the defect's structures."]}}